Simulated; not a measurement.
{"fragment": "cyclo[CH2CH2CHCHCH]", "formula": "C5H7", "face": "δ-Ni₂Si(100)", "about": "Part of a network of reactions for the thermal atomic layer deposition of Ni2Si on itself. The slab was cut from the crystal at rev-vdW-DF2's lattice (a = 5.016, b = 3.715, c = 7.040 Å), and is 6.9 Å thick, with its lowest 44% of atoms held and Ni outermost. In rev-vdW-DF2 it had the lowest surface energy, by only 1 to 3%, of 57 endings of 9 low-index faces that aren't polar, each in its smallest cell, at chemical potentials midway between those of the film's equilibria with its two neighbouring solids. In rev-vdW-DF2's tests of this slab with Cl, CO and an adatom, a finer k-mesh than the energies' moved an energy of adsorption by up to 0.007 eV (0.5%), a wider cell (where the site was the same) by 0.009 eV (0.7%), and more held layers by 0.07 eV (5.0%), where the percentages are of those energies' mean size. The film is taken to be this form of the crystal, though it may grow in another, or be amorphous.", "method": "Plane-wave PAW DFT. rev-vdW-DF2 made the structures and vibrations, from starts that learned potentials proposed, and r²SCAN+rVV10, optB88-vdW and RPBE are single points on those structures. optB88-vdW is close kin to rev-vdW-DF2, so their agreement shows little, and RPBE has no dispersion, so it binds large fragments too weakly. A star marks what is adsorbed. Each fragment is alone in its cell on a clean face, where a film that grows is crowded and rough. Energies are electronic, with no zero-point energy unless they say so. The slab is Ni48Si24, with its lowest 32 atoms held, in a cell of 1.05 nm² by 22.5 Å, with a dipole correction. Its k-mesh is 2×2 shifted for structures and 3×3 for energies, which are extrapolated from a Gaussian smearing of 0.2 eV. Each energy had a search for lower electronic states. rev-vdW-DF2's also tested for a magnet, and the other methods have spin only where it found one. Free molecules and solids were relaxed in rev-vdW-DF2 too, in cells and meshes of their own, and each method has one cutoff for them and the slab. Atoms count as bonded within 1.22 times the sum of their covalent radii plus 0.1 Å, and hollows of different stacking aren't told apart. Wavenumbers are with the slab held still, so by the reduced mass the stretch of a bond to one of its atoms is too low, by up to about half where that atom is much the lighter.", "search": "The learned potential PET-MAD relaxed 112 starts, which were made by docking it at random sites. It then tried 96 changes to the lowest. Another learned potential relaxed 144 more starts. DFT relaxed 5 of the proposed structures.", "known_errors": ["Against 9 binding energies of H, O and small molecules on Ru, Rh and Ir, derived from measurements, the mean absolute error was 0.33 eV (29% of the mean size) in rev-vdW-DF2, 0.49 (43%) in r²SCAN+rVV10, 0.33 (29%) in optB88-vdW and 0.29 (25%) in RPBE. In rev-vdW-DF2, all of them were too strong. RPBE's error is mostly that of NH₃ and two alkanes, which it binds too weakly or not at all. In rev-vdW-DF2, 7 differences between them of over 0.2 eV (0.61 on average) were 25% off, and 100% had the right sign. So rev-vdW-DF2 missed our pass mark (0.2 eV and 25%, with differences under 50% off and 85% right in sign). Trends between faces are barely tested. No measured case had a halogen, a precursor or a large ligand, or was on Mo or a compound.", "A random 75 early fragments were searched again, about three times as hard and from another seed. In rev-vdW-DF2 that found a state over 0.1 eV lower (3% of a mean formation energy) in 6 of them, by at most 0.8 eV. The larger ones among them had had about 50 to 65 starts on PET-MAD, where later ones have 112."], "formation_energy_eV": {"reaction": "5 CH4(g) → cyclo[CH2CH2CHCHCH]* + 6.5 H2(g)", "rev-vdW-DF2": 3.9, "r²SCAN+rVV10": 4.4, "optB88-vdW": 3.93, "RPBE": 5.57, "range": "1.67 eV, 38% of their mean size (0.50 eV without RPBE)", "signs": "agree"}, "in_rev-vdW-DF2": {"bonded": "C to 1 Ni (×3)", "bonds_to_the_slab_Å": {"C1–Ni(s)": [2.06], "C3–Ni(s)": [2.08], "C11–Ni(s)": [2.05]}, "own_bonds_Å": {"C1–C3": 1.41, "C3–C5": 1.52, "C5–C8": 1.55, "C1–C11": 1.46, "C8–C11": 1.53}, "bader_charge_e": -0.15, "bader_charges_e": {"C1": -0.11, "C3": -0.11, "C5": 0.04, "C8": 0.04, "C11": -0.12}, "work_function_eV": {"clean": 4.95, "with_it": 4.27}, "d_band_centre_of_the_bonded_atoms_when_clean_eV": -1.48, "largest_move_of_a_slab_atom_Å": 0.4, "wavenumbers_cm-1": "69 77 103 206 226 318 355 516 660 729 762 787 814 869 892 907 964 971 1023 1055 1081 1170 1193 1241 1246 1320 1366 1399 1422 2623 2908 2945 2960 3000 3070 3098", "poses_and_their_eV_above_it_on_the_structures_mesh": [["C to 1 Ni (×3)", 0.0], ["C to 1 Ni (×3)", 0.08], ["C to 1 Ni (×3)", 0.13]], "structure_Å": "C1 0.00 0.00 1.93; H2 -0.92 0.58 2.07; C3 0.12 -1.39 2.13; H4 -0.69 -2.01 2.51; C5 1.57 -1.72 2.43; H6 2.01 -2.50 1.74; H7 1.67 -2.17 3.43; C8 2.33 -0.37 2.33; H9 2.59 -0.02 3.34; H10 3.27 -0.44 1.76; C11 1.31 0.62 1.74; H12 1.41 1.67 2.02; Ni(s) -0.17 -0.96 0.12; Ni(s) 1.51 0.88 -0.29"}, "run_times": ["a search for a fragment's poses with the learned potential PET-MAD (84 atoms): 974 s on 16 vCPUs (AMD EPYC).", "relaxations with a learned potential, and not DFT (84 atoms): 36 s on one shared H100.", "rev-vdW-DF2 relaxation of a slab, 6 runs (72 to 84 atoms): 23 to 244 s each on 16 vCPUs (AMD EPYC).", "rev-vdW-DF2 single point on a slab, with a search for lower electronic states, 3 runs (72 to 84 atoms): 21 to 204 s each on 16 vCPUs (AMD EPYC).", "r²SCAN+rVV10 single point on a slab, with a search for lower electronic states, 2 runs (72 to 84 atoms): 89 to 174 s each on 16 vCPUs (AMD EPYC).", "optB88-vdW single point on a slab, with a search for lower electronic states, 2 runs (72 to 84 atoms): 32 to 54 s each on 16 vCPUs (AMD EPYC).", "RPBE single point on a slab, with a search for lower electronic states, 2 runs (72 to 84 atoms): 26 to 34 s each on 16 vCPUs (AMD EPYC, Intel Xeon).", "rev-vdW-DF2 force constants of an adsorbate by finite differences in the DFT code, 2 runs (84 atoms): 392 to 451 s each on 16 vCPUs (AMD EPYC)."]}